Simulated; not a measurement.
{"formula": "ScCmO4", "space_group": "P4/mmm", "property": "magnetic ground state among collinear orders", "method": {"name": "r²SCAN", "program": "dft", "known_error": "On compounds of Ce, Yb and the actinides in our tests, it told rightly whether a magnet has a net moment or is an antiferromagnet in 29 of 41, and gave moments to 30 of 43 that have no magnetic order."}, "notes": ["The moments are spins alone, and a site's is that within a sphere whose radius is about 0.4 of its atom's shortest bond.", "The values with spin–orbit coupling rest on a further run, with no atom moved and the spins started along c. All the others leave it out.", "The polarisation is averaged over about 0.1 eV.", "Nearly all the compounds of Cm from which the hull is built are copies of like elements' compounds, so a missing competing phase is likelier than usual.", "A partly filled 5f shell has several states in r²SCAN, and a calculation can end in one that is up to 0.1 eV per atom above the lowest, with another gap and another ranking of the magnetic orders.", "The moments on curium are the spins alone, without the orbital moment, which opposes the spin and is usually as large or larger. The real moments on curium, and their order, may be quite different, or they may vanish.", "r²SCAN can choose the wrong magnetic order in a metal."], "caution": "Some of these results are doubtful; see the notes after them.", "values": {"magnetic_order": "ferromagnetic", "kind_of_order_is_decided_in_this_method": true, "net_moment_μB_per_formula_unit": 5.0, "magnetisation_T": 0.83, "site_moments_μB": {"Cm": 5.47, "O": -0.24}, "spin_polarisation_at_fermi_level_percent": 100, "whole_band_gap_of_the_insulating_spin_eV": 2.63, "with_spin_orbit": {"sizes_of_spin_moments_μB": {"Cm": 5.21, "O": 0.21}, "net_spin_moment_μB_per_formula_unit": 4.85}, "without_it_on_the_same_k_points": {"sizes_of_spin_moments_μB": {"Cm": 5.47, "O": 0.24}, "net_spin_moment_μB_per_formula_unit": 5.0}, "list_of_orders": [{"order": "parallel spins", "energy_meV_per_magnetic_atom": 0}, {"order": "spins opposed in none of the Cm–Cm pairs at 3.68 Å and half at 5.17 Å", "energy_meV_per_magnetic_atom": 18.2}, {"order": "spins opposed in none of the Cm–Cm pairs at 3.68 Å and all at 5.17 Å", "energy_meV_per_magnetic_atom": 63}, {"order": "spins opposed in half of the Cm–Cm pairs at 3.68 Å and none at 5.17 Å", "energy_meV_per_magnetic_atom": 158}, {"order": "spins opposed in all of the Cm–Cm pairs at 3.68 Å and none at 5.17 Å", "energy_meV_per_magnetic_atom": 181}]}, "structure": {"cell": {"a": 3.683, "c": 5.168}, "sites": [["Sc", "1a", 0, 0, 0], ["Cm", "1d", 0.5, 0.5, 0.5], ["O", "4i", 0, 0.5, 0.2439]], "relaxed_in": "r²SCAN", "starting_structure": "a guess, made by putting other elements into a structure that a learned potential had relaxed, and scaling its cell"}, "ground_state": {"method": "r²SCAN", "program": "dft", "energy_above_hull_meV_per_atom": 163}, "notes_on_the_results": {"notes": ["By their coarse meshes of k-points, the list's energies can be several meV off.", "This is the lowest state found from seven collinear starts. The list's distances and energies, per Cm, are from rougher runs with fewer k-points, on the structure relaxed from parallel spins. With the two compared states relaxed and with the full k-points, the best other state lies 19.2 meV per Cm higher. The best other state turns over less often than the simplest orders do, as with two layers up and two down, or unevenly, as with one spin in four. Against parallel spins, the lowest of the simplest lies at +56 meV per Cm with the full k-points. The list leaves out further states, from +214 up.", "It is a half-metal, with its gap in the minority spin. r²SCAN puts the filled 5f levels of curium too high and the empty ones too low, which can close a gap, and then makes its magnetic order and spin polarisation unreliable. Such salts are usually insulators, so the real crystal may well have a gap."]}}